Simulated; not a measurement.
{"formula": "Cs4Ag3SrF12", "space_group": "Im-3m", "property": "plasma frequency and Fermi velocity", "method": {"name": "r²SCAN", "program": "The DFT code and BoltzTraP2 26.3.1", "known_error": "In our tests on 28 metals, its plasma frequencies missed the measured ones by 13% in the median and were mostly too high, most of all in the magnets Fe and FeSn, at 1.7 and 2.6 times the measured."}, "notes": ["BoltzTraP2 interpolated the bands from 1059 irreducible k-points. The sums over the Fermi surface are at 300 K, without spin–orbit coupling. The plasma frequency is Drude's, unscreened. All electrons are taken to have one mean free path λ, which isn't calculated. Correlations that make electrons heavier are left out.", "These are the figures of the magnetic order that is given, and can change much with that order.", "The remaining notes are on the crystal's structure and ground state.", "Without a U, r²SCAN can turn an insulating oxide or halide with moments into a metal.", "r²SCAN can give a metal moments that are too large, or that the real one lacks, and can choose the wrong order."], "caution": "Some of these results are doubtful; see the notes after them.", "values": {"plasma_frequency_eV": 1.47, "rms_fermi_velocity_1e5_m_per_s": 3.52, "resistivity_times_mean_free_path_1e-16_ohm_m2": 88.8, "spin_polarisation_of_current_percent": -99}, "structure": {"cell": {"a": 9.029}, "sites": [["Cs", "8c", 0.25, 0.25, 0.25], ["Ag", "6b", 0, 0.5, 0.5], ["Sr", "2a", 0, 0, 0], ["F", "12d", 0.25, 0, 0.5], ["F", "12e", 0.2616, 0, 0]], "relaxed_in": "r²SCAN", "starting_structure": "a calculated one from the Alexandria database"}, "ground_state": {"method": "r²SCAN", "program": "dft", "energy_above_hull_meV_per_atom": 41, "magnetic_order": "ferromagnetic"}, "notes_on_the_results": {"notes": ["The mean plasma frequency is 0.10 eV for the majority spin and 1.46 eV for the minority spin, which add in squares. In these sums the two spins have 0.01 and 0.12 states per eV and atom, with root-mean-square velocities of 1.17 and 3.59 × 10⁵ m/s. With one relaxation time, the current's spin polarisation is 99%, in favour of the minority spin.", "In this method it has few carriers, whose number rests on a slight overlap of the bands, so these figures are only rough.", "The remaining notes are on the crystal's structure and ground state.", "The Ag ions lie on a symmetry axis and, by a rough count from the net moment, may have their d level partly filled, and no run started from a Jahn–Teller distortion that alternates from ion to ion. So r²SCAN could have missed a gap that needs such a distortion, or an order of the orbitals or charges."]}, "run_times": {"this_property": ["r²SCAN single point with band energies, 14 runs (20 atoms, 256 k-points, spin-polarised): from 16 s (bands at 16 k-points) to 1.8 min (bands at 353 k-points) on 16 vCPUs (Intel Xeon), summing to 16 min.", "BoltzTraP2, band interpolation and Boltzmann transport, 6 runs (20 atoms): from 3 s (8 bands, 165 irreducible k-points) to 24 s (8 bands, 1,059 irreducible k-points) on 4 vCPUs (AMD EPYC), summing to 47 s.", "Together these used 4.4 vCPU-hours."]}}